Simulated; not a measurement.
{"formula": "Pt2NiAl", "space_group": "Cmmm", "property": "optical response and colour of a metal", "method": {"name": "r²SCAN", "program": "dft", "known_error": "In our tests on 21 metals, its reflectance near 633 nm missed the measured one by 4 percentage points in the median, but by 19 to 28 in copper, TiN and AuAl₂, and in an earlier test by 38 in VN."}, "notes": ["The spectrum is that of independent particles, without local fields or spin–orbit coupling. The free electrons' damping isn't calculated, but taken as 0.1 eV. The transitions between bands are smeared by 0.1 eV, and their lifetimes, which would smooth peaks and dips, are left out.", "A reflectance is a flat surface's at normal incidence, and the colour is that of its mirror reflection in daylight. They and ε are means over polarisations. The film is free-standing and has that mean ε, and the sunlight is AM1.5G. The sphere is far smaller than the wavelength, and a value for a range is a mean over photon energy.", "These are the figures of the magnetic order that is given, and can change much with that order. The plasma energy and colour can be far off if the moments are false.", "The lowest plasmon is taken as the first energy at which ε₁ rises through zero with an ε₂ under 2, or under 5 if that zero is sharp. The strongest peak of energy loss can lie far higher. Over 8 eV ε₁ often grazes zero, so the plasmon can be many eV wide, and another zero could have counted. Its energy hasn't been tested against measurement.", "The remaining notes are on the crystal's structure and ground state.", "r²SCAN can give a metal moments that are too large, or that the real one lacks, and can choose the wrong order."], "caution": "The crystal's structure or ground state is in some doubt; see the notes after the results.", "structure": {"cell": {"a": 5.519, "b": 6.965, "c": 2.826}, "sites": [["Pt", "4e", 0.25, 0.25, 0], ["Ni", "2c", 0.5, 0, 0.5], ["Al", "2d", 0, 0, 0.5]], "relaxed_in": "r²SCAN", "starting_structure": "a calculated one from the Alexandria database"}, "values": {"unscreened_plasma_energy_of_free_electrons_eV": 5.24, "least_unscreened_plasma_energy_over_polarisations_eV": 4.59, "polarisation_of_plasmon_and_onset": "along b", "lowest_plasmon_eV": 16.54, "interband_onset_eV": null, "reflectance_percent": {"450 nm": 53, "550 nm": 58, "633 nm": 59, "650 nm": 59}, "permittivity_at_633_nm": {"ε1": -3.1, "ε2": 23}, "interband_ε2": {"0.5 eV": 39, "0.75 eV": 36, "1 eV": 32, "1.25 eV": 29, "1.5 eV": 28, "2 eV": 22, "3 eV": 14, "5 eV": 7.1}, "plasmonic_quality_−ε1/ε2_at_633_nm": 0.14, "colour_CIELAB": {"L*": 81, "a*": -1, "b*": 4, "C*": 4}, "sunlight_absorbed_by_an_opaque_piece_percent": 39, "daylight_through_a_10_nm_film_percent": 21, "width_of_hyperbolic_range_eV": 0.0, "absorption_of_a_small_sphere_in_water_um2_per_um3": {"400 to 700 nm": 15, "700 to 1350 nm": 4.5}, "mean_interband_ε2_from_800_to_2500_nm": 32}, "ground_state": {"method": "r²SCAN", "program": "dft", "energy_above_hull_meV_per_atom": 45, "magnetic_order": "ferromagnetic", "kind_of_order_is_decided_in_this_method": false}, "notes_on_the_results": {"notes": ["The free electrons' plasma energy is 5.24 eV (4.6 along a, 6.1 along b and 4.9 along c). The plasmon is given for light polarised along b, where the crystal conducts best. That polarisation's ε₁ first rises through zero at 4.77 eV, but with an ε₂ of 6.1 that is too damped to count as a plasmon. The lowest zero that is sharp, or has little loss, is the plasmon at 16.54 eV.", "For light polarised along b, the ε₂ of the transitions between bands is already over 1 at 0.3 eV, the lowest energy that is looked at, so no onset is given. A clear window, in which it stays under 1 just above the plasmon, is looked for only where the plasmon lies under 5 eV.", "At 633 nm, by axis, ε is 0.20 + 26i along a, −3.5 + 22i along b and −6.1 + 20i along c. Depending on the polarisation, it reflects 57% along a, 58% along b and 60% along c, a contrast of 3 points.", "The absorption of a small sphere of it in water has no strong, clear peak between 0.5 and 5 eV, but rises to 61 μm² per μm³ by 5 eV. The sphere's plasmon needs ε₁ near −3.5 and a small ε₂.", "From 0.94 eV to 2.11 eV, ε₁ is negative for one polarisation and positive for another, and that is the widest of several such stretches. But to count as hyperbolic it has to be larger in size than ε₂ in both, and no such range is 0.05 eV wide. Within that stretch it comes nearest at 1.42 eV, where ε is 6.8 + 28i along a, −9.7 + 26i along b and −0.89 + 35i along c.", "The remaining notes are on the crystal's structure and ground state.", "The crystal lies 45 meV per atom above another structure of this formula, one from Alexandria in space group P4/mmm.", "The magnetic order is undecided, since the lowest states are too close to rank with confidence."]}, "run_times": {"this_property": ["r²SCAN single point with independent-particle optics (4 atoms, 4,608 k-points, 2,304-point k-mesh for the optics, 63 bands, k·p interpolation between the k-points, spin-polarised): 31 s on 16 vCPUs (AMD EPYC)."]}}